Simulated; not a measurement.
{"subject": "A step of wet etching: the Ti–N bond of Ti(OH)₃–NHTi(OH)₃, attacked in water by water, helped by NH₃, with 3 further water molecules", "context": "The cluster is a free molecule that stands for one site of the oxidised surface of a nitride of Ti, with no lattice to hold it. A metal starts with at most four neighbours here, fewer than it has in many solids, and so may react far more easily than its film. Its levels include its uptake of water, which is taken to be fast, so they aren't like for like with a nonmetal's. It can take up only the case's own few waters, which it shares with any second metal, so it may still have too few. The etchant is met in ammonia and the SC-1 clean. Clusters and etchants are crossed systematically, so this needn't be a workable etch, and one step's rate isn't a film's etch rate.", "cluster_smiles": "[OH][Ti]([OH])([OH])[NH:2][Ti:1]([OH])([OH])[OH]", "etchant_smiles": "[OH2:3].N", "numbered_atoms": "1 is the centre, 2 leaves it, and 3 or an atom like it attacks. Protons on N, O, S and halogens are free to move, so the names are of the starting forms.", "total_charge": 0, "method": {"search": "A learned potential (OrbMol-v2), with a correction for the solvent that we fitted to DFT, searched at random for the complexes, intermediates and saddles, with protons passing directly or by way of the other molecules. It kept only paths on which the named etchant breaks the named bond, though a water may bind the centre too, and which leave the cluster's other bonds whole. So an attack by another of the molecules, on another bond or on a capping group may be faster. It also left out structures with a further bridge to a metal, which can be much lower. Most of that search ran on a quicker network that we taught to copy the potential, which then refined the lowest. A second search tried more of the waters on each metal, and other ways of sharing them and their protons, at the minima and saddles of the likelier paths, and a third did so again at those that then seemed to decide the barrier. DFT converged those that seemed clearly lower, and ωB97M-V chose among them. B3LYP-D4 binds each of a metal's ligands about 10 kJ/mol more weakly than ωB97M-V. That, and its liking for H₃O⁺, were then allowed for in choosing those forms, the paths and the side wells. All structures are closed shells, so no path by way of radicals, or of the solid's own electrons and holes, was searched.", "structures_and_vibrations": "B3LYP-D4 in PySCF, in a C-PCM continuum of water with SMD's radii (but at least 2 Å for metals), then converged the lowest candidates, followed each saddle downhill to both its ends by relaxations in short steps, and gave the vibrations, by differences of its forces. Its basis is def2-SVP on H to F, and def2-TZVP on heavier atoms without the main groups' f functions, with diffuse functions on N, chalcogens and halogens. Every structure, vibration and energy here is from DFT or beyond. ", "energies": "Final energies are single points by PySCF, in the def2-TZVPD basis with density fitting, in SMD's continuum of water at 25 °C, with SMD18's radii for Br and I and at least 2 Å for each metal. Elements past Kr have def2's scalar-relativistic core potentials, and there is no other relativity, no spin–orbit coupling and no counterpoise correction. The second continuum is C-PCM, with 1.2 times the van der Waals radii (1.32 Å for H, and at least 2.4 Å for metals) and no surface tensions. The values in a vacuum are on the same structures. There most ions with two or more negative charges don't bind their last electrons, which only the basis holds in. CCSD(T) is a composite estimate of its basis limit in a vacuum, with ωB97M-V's solvation energy added: Hartree–Fock in quadruple zeta, MP2's correlation extrapolated from triple and quadruple zeta (both by PySCF), and Psi4's DLPNO-CCSD(T) less its local MP2 in triple zeta, with its normal cut-offs, but for a tight one on pairs and looser ones on triples. The bases are jun-cc-pV(n+d)Z for H, B to F and Al to Cl, cc-pwCVnZ for the d block, and aug-cc-pwCVnZ less its highest diffuse shell for the heavier p block, with core potentials from Cu on. The d block's outer cores and the heavier p block's d shells are correlated, and other cores are frozen. On 14 small reactions of ours, the local approximation was 0.014 eV (0.6% of their mean size) from canonical CCSD(T) on average, and at most 0.04 eV (3%), and bound every complex a little too weakly.", "charges_and_bond_orders": "Charges, Wiberg's bond orders (both in intrinsic atomic orbitals) and frontier levels are ωB97M-V's in SMD. Atoms are numbered by their lines in that point's own structure, and angles are in degrees.", "free_energies": "A free energy adds to each method's energy the zero-point and thermal terms of a rigid rotor and harmonic oscillator, with Grimme's free-rotor entropy for soft modes, at 1 mol/L. Each state is the lowest arrangement that was found for it, with no symmetry number or entropy of conformers, so values are for one bond. Changes of conformer and of hydrogen bonds, the moves of protons away from an intermediate's centre or within the reactants' and products' complexes, and a metal's uptake of water are all taken to be fast.", "barriers_and_rates": "The barrier is the largest rise in free energy along the path, from the separate reactants, their complex, or any intermediate that is reached before that rise's top. B3LYP-D4, with estimated thermal terms, judges which minima off the path are so reached. But where such a minimum seemed deep enough to raise the barrier, and its way in lay within about 30 kJ/mol of that top, ωB97M-V at 25 °C settles it for all methods. Every method's barrier is along the path that is lowest by ωB97M-V, which needn't be its own lowest. Rates are Eyring's, with no tunnelling or recrossing. The continuum is that of pure water at 25 °C at every temperature, which is a rough stand-in for a hot or concentrated bath, and its own entropy is counted in the energy. Bringing molecules together costs a gas's entropy here, so a barrier from the separate reactants probably grows too fast with temperature, by roughly 15 kJ/mol in 100 K, and these rates give no reliable activation energy."}, "known_errors": "These calculations missed their check against measurements, in every method. On 31 measured rates of molecules in water, ωB97M-V's barriers are 13 kJ/mol (17%) off on average, which is over a hundredfold in rate. It orders 49 of 53 clearly different pairs of molecules' rates rightly, but its differences are about as far off as the measured ones are large. Against 19 etch rates of Si, Ge and their compounds, each taken as one site's barrier, it's 27 kJ/mol (30%) off, and orders only 16 of 21 clear pairs rightly, so it doesn't predict selectivities. Its 22 activation energies are 30 kJ/mol (51%) too low on average. No molecule tested an oxidation, fluoride's attack on Si, or any bond of Si or Ge but Si–O, and nothing tested HfO₂, ZrO₂, a low-k film or any III–V compound but AlN. For metals, ωB97M-V's barriers are 15 kJ/mol (29%) too low on average for eight exchanges on dissolved Al and Ga. Against nine etch rates of metals' oxides they are 44 (54%) too low, and order only 8 of 14 clear pairs rightly. Water's own path also runs in such a bath, so a barrier above water's doesn't mean that this etchant slows the step. In our own tests, three new searches in place of the one, with an earlier and less thorough way of following them up, moved 102 barriers by 4 kJ/mol (6%) on average, 13 of them by over 10, and by at most 26. Converging and vibrating the structures again in a triple-zeta basis on every atom moved 21 smaller cases' barriers by 1.2 kJ/mol (1.4%) on average, and by at most 4. The forces leave out the grid's response. Adding it, on a finer grid, moved 34 structures' free energies by 0.3 kJ/mol on average (0.4% of a typical barrier), and by at most 3.", "separate_reactants": {"about": "The zero of every level is the cluster alone at 1 mol/L, and the etchant together with its waters at 1 mol/L, each in the continuum. The cluster's form has NH₂(Ti)(Ti) and O(Ti) in place of the named form's NH(Ti)(Ti) and OH(Ti), since none was found that is clearly lower by ωB97M-V. Its metal has taken up no more water there, so the other levels include any that it then binds.", "cluster": {"centre": "Ti6", "centre's_charge": 1.41, "centre's_neighbours": [{"atoms": "Ti6–N5", "group": "NH₂(Ti), which leaves", "length_ang": 2.113, "bond_order": 0.47, "charge": -0.95, "hydrogen_bonds_accepted": 0}, {"atoms": "Ti6–O7", "group": "OH", "length_ang": 1.856, "bond_order": 0.87, "charge": -0.85, "hydrogen_bonds_accepted": 0, "angle_from_the_leaving_atom": 108}, {"atoms": "Ti6–O8", "group": "O", "length_ang": 1.656, "bond_order": 1.83, "charge": -0.77, "hydrogen_bonds_accepted": 0, "angle_from_the_leaving_atom": 107}, {"atoms": "Ti6–O9", "group": "OH", "length_ang": 1.886, "bond_order": 0.77, "charge": -0.84, "hydrogen_bonds_accepted": 1, "angle_from_the_leaving_atom": 105}], "highest_filled_eV": -11.114, "lowest_empty_eV": 0.473}, "etchant_with_its_waters": {"molecules": "NH₃ + 4 H₂O", "highest_filled_eV": -10.638, "imaginary_modes_counted_as_real_per_cm": ["34i"]}}, "mechanism": "hydrolysis, in which the metal's uptake of water isn't counted as a step of its own", "lowest_path_found": [{"point": "the reactants' complex", "molecules": "Ti₂H₈NO₇⁻ + NH₄⁺ + 3 H₂O", "free_energy_at_25_C_kJ_per_mol": {"ωB97M-V": -36.6, "PBE0-D3(BJ)": -41.5, "r²SCAN-D4": -44.8, "LC-ωPBE-D3(BJ)": -40.0, "ωB97M-V in C-PCM": -41.2}, "energy_without_thermal_terms_by_ωB97M-V_kJ_per_mol": -121.3, "centre": "Ti6", "centre's_charge": 1.38, "centre's_neighbours": [{"atoms": "Ti6–N5", "group": "NH₂(Ti), which leaves", "length_ang": 2.172, "bond_order": 0.42, "charge": -0.96, "hydrogen_bonds_accepted": 0}, {"atoms": "Ti6–O7", "group": "OH", "length_ang": 1.938, "bond_order": 0.66, "charge": -0.87, "hydrogen_bonds_accepted": 1, "angle_from_the_leaving_atom": 136}, {"atoms": "Ti6–O8", "group": "OH", "length_ang": 1.915, "bond_order": 0.73, "charge": -0.85, "hydrogen_bonds_accepted": 1, "angle_from_the_leaving_atom": 89}, {"atoms": "Ti6–O9", "group": "O", "length_ang": 1.66, "bond_order": 1.85, "charge": -0.75, "hydrogen_bonds_accepted": 0, "angle_from_the_leaving_atom": 108}, {"atoms": "Ti6–O14", "group": "OH₂", "length_ang": 2.186, "bond_order": 0.3, "charge": -0.74, "hydrogen_bonds_accepted": 0, "angle_from_the_leaving_atom": 80}]}, {"point": "saddle 1", "what": "Between the two ends of its descents, Ti6–N5 breaks.", "unstable_mode_per_cm": "84i", "that_mode_mostly_changes": ["N5–Ti6"], "free_energy_at_25_C_kJ_per_mol": {"ωB97M-V": -20.4, "PBE0-D3(BJ)": -19.9, "r²SCAN-D4": -33.1, "LC-ωPBE-D3(BJ)": -16.0, "ωB97M-V in C-PCM": -34.8}, "energy_without_thermal_terms_by_ωB97M-V_kJ_per_mol": -87.4, "centre": "Ti6", "centre's_charge": 1.46, "centre's_neighbours": [{"atoms": "Ti6–N5", "group": "NH₂(Ti), which leaves", "length_ang": 3.062, "bond_order": 0.07, "charge": -0.93, "hydrogen_bonds_accepted": 0}, {"atoms": "Ti6–O7", "group": "OH", "length_ang": 1.847, "bond_order": 0.93, "charge": -0.82, "hydrogen_bonds_accepted": 0, "angle_from_the_leaving_atom": 171}, {"atoms": "Ti6–O8", "group": "OH", "length_ang": 1.895, "bond_order": 0.73, "charge": -0.84, "hydrogen_bonds_accepted": 1, "angle_from_the_leaving_atom": 74}, {"atoms": "Ti6–O9", "group": "OH", "length_ang": 1.909, "bond_order": 0.69, "charge": -0.84, "hydrogen_bonds_accepted": 1, "angle_from_the_leaving_atom": 72}, {"atoms": "Ti6–O13", "group": "O", "length_ang": 1.707, "bond_order": 1.47, "charge": -0.78, "hydrogen_bonds_accepted": 3, "angle_from_the_leaving_atom": 82}]}, {"point": "the products' complex", "molecules": "TiH₇NO₄ + TiH₃O₄⁻ + NH₄⁺ + 2 H₂O", "free_energy_at_25_C_kJ_per_mol": {"ωB97M-V": -93.1, "PBE0-D3(BJ)": -95.6, "r²SCAN-D4": -106.9, "LC-ωPBE-D3(BJ)": -93.9, "ωB97M-V in C-PCM": -105.1}, "energy_without_thermal_terms_by_ωB97M-V_kJ_per_mol": -171.1, "centre": "Ti6", "centre's_charge": 1.43, "centre's_neighbours": [{"atoms": "Ti6–N5", "group": "NH₃(Ti), which leaves", "length_ang": 6.325, "bond_order": 0, "charge": -0.78, "hydrogen_bonds_accepted": 0}, {"atoms": "Ti6–O7", "group": "OH", "length_ang": 1.842, "bond_order": 0.9, "charge": -0.88, "hydrogen_bonds_accepted": 0}, {"atoms": "Ti6–O8", "group": "OH", "length_ang": 1.873, "bond_order": 0.83, "charge": -0.88, "hydrogen_bonds_accepted": 0}, {"atoms": "Ti6–O9", "group": "OH", "length_ang": 1.903, "bond_order": 0.72, "charge": -0.87, "hydrogen_bonds_accepted": 1}, {"atoms": "Ti6–O14", "group": "O", "length_ang": 1.705, "bond_order": 1.5, "charge": -0.81, "hydrogen_bonds_accepted": 2}]}], "barrier": {"at_25_C_kJ_per_mol": {"ωB97M-V": 16.2, "PBE0-D3(BJ)": 21.7, "r²SCAN-D4": 11.7, "LC-ωPBE-D3(BJ)": 24.0, "ωB97M-V in C-PCM": 6.4}, "range_over_the_methods_kJ_per_mol": 17.6, "that_range_as_percent_of_ωB97M-V's_barrier": 108, "by_ωB97M-V_it_runs": "from the reactants' complex to saddle 1", "its_parts_by_ωB97M-V_kJ_per_mol": {"energy_in_a_vacuum": 22.0, "the_continuum": 11.9, "zero_point_energy": -14.5, "thermal_enthalpy": 2.5, "minus_T_times_entropy": -5.7}, "the_same_rise_by_the_structures'_B3LYP-D4_kJ_per_mol": 25.0}, "rates": [{"celsius": 25, "barrier_by_ωB97M-V_kJ_per_mol": 16.2, "log10_of_the_rate_per_second_with_1_mol_per_L_of_etchant": {"ωB97M-V": 9.9, "PBE0-D3(BJ)": 9.0, "r²SCAN-D4": 10.7, "LC-ωPBE-D3(BJ)": 8.6, "ωB97M-V in C-PCM": 11.7}}, {"celsius": 80, "barrier_by_ωB97M-V_kJ_per_mol": 15.3, "log10_of_the_rate_per_second_with_1_mol_per_L_of_etchant": {"ωB97M-V": 10.6, "PBE0-D3(BJ)": 9.8, "r²SCAN-D4": 11.3, "LC-ωPBE-D3(BJ)": 9.5, "ωB97M-V in C-PCM": 12.1}}], "net_reaction": {"about": "That bond's reaction with the neutral reagent, between separate molecules in the continuum with no explicit water, each at 1 mol/L but for water, which is pure. The form of [OH][Ti]([OH])([OH])[NH][Ti]([OH])([OH])[OH] that is used has NH₂(Ti)(Ti) and O(Ti) in place of the named form's NH(Ti)(Ti) and OH(Ti), since none was found that is clearly lower by ωB97M-V. The form of [NH2][Ti]([OH])([OH])[OH] that is used has NH₃(Ti) and O(Ti) in place of the named form's NH₂(Ti) and OH(Ti), since none was found that is clearly lower by ωB97M-V. Against eight measured equilibria, ωB97M-V's net reactions are 28 kJ/mol (109%) too favourable for the four in which HF replaces a borate's OH, and 6 (47%) off on average for the rest.", "smiles": "O + [OH][Ti]([OH])([OH])[NH][Ti]([OH])([OH])[OH] >> [NH2][Ti]([OH])([OH])[OH] + [OH][Ti]([OH])([OH])[OH]", "free_energy_at_25_C_kJ_per_mol": {"ωB97M-V": -76.1, "PBE0-D3(BJ)": -71.9, "r²SCAN-D4": -77.0, "LC-ωPBE-D3(BJ)": -73.9, "CCSD(T)": -69.2, "ωB97M-V in C-PCM": -82.9}, "energy_without_thermal_terms_by_ωB97M-V_kJ_per_mol": -48.1}, "starts_in_the_search": 11780, "series": ["M(OH)₃–NHM(OH)₃, in which what changes is the element M", "Ti(OH)₂–NHTi(OH)₃, with OH or OOH on the centre, in which what changes is the number of OOH groups on the centre", "Ti(OH)₃–NHTi(OH)₃ with each etchant"], "structures_ang": {"the separate cluster": ["O -1.784 1.946 2.010", "Ti -0.697 1.406 0.672", "O -1.638 1.159 -0.832", "O 0.791 2.394 0.496", "N 0.000 -0.473 1.007", "Ti 0.756 -1.476 -0.692", "O 0.204 -3.247 -0.620", "O 2.405 -1.331 -0.642", "O 0.018 -0.562 -2.168", "H -1.512 2.512 2.752", "H -1.165 0.615 -1.519", "H 1.281 2.616 -0.314", "H 0.718 -0.446 1.741", "H 0.811 -3.989 -0.480", "H -0.771 -1.042 1.382", "H 0.583 -0.082 -2.792"], "the reactants' complex": ["O 0.094 -1.953 0.161", "Ti -1.465 -0.928 0.167", "O -2.251 -0.969 -1.311", "O -2.575 -1.371 1.612", "N -0.763 0.989 0.380", "Ti 1.230 1.397 -0.380", "O 2.612 0.402 -1.306", "O 0.435 1.965 -2.026", "O 1.797 2.757 0.384", "O 0.725 0.773 3.604", "N -0.507 -0.254 -3.375", "O -1.800 -0.195 3.942", "O 1.546 -1.875 -2.207", "O 1.700 0.004 1.238", "H 0.580 -2.105 -0.684", "H 2.216 -2.507 -2.506", "H -3.527 -1.534 1.529", "H -1.401 1.663 -0.052", "H 3.436 0.230 -0.827", "H 0.132 2.876 -2.148", "H -0.799 -0.200 -4.354", "H 0.660 1.740 3.602", "H -0.208 0.452 3.720", "H -1.293 -0.556 -2.757", "H -0.174 0.679 -3.022", "H 0.263 -0.937 -3.253", "H -2.432 0.515 4.129", "H -2.127 -0.618 3.107", "H 1.340 0.272 2.131", "H 2.043 -1.064 -1.895", "H -0.753 1.205 1.384", "H 1.264 -0.853 1.012"], "saddle 1": ["O 0.211 1.592 2.609", "Ti -1.368 1.008 1.765", "O -1.246 2.073 0.284", "O -2.554 1.486 3.130", "N -0.668 -0.756 1.442", "Ti -0.328 -0.987 -1.593", "O -0.276 -1.383 -3.396", "O 0.875 -2.231 -0.821", "O -2.187 -1.146 -1.189", "O 1.311 1.878 -3.584", "N 2.146 1.094 0.572", "O -3.164 0.106 0.858", "O 0.250 0.610 -1.420", "O 2.764 -1.641 1.001", "H 2.887 1.773 0.379", "H 0.932 -3.116 -1.213", "H -3.470 1.172 3.150", "H -1.249 -1.587 1.344", "H 0.040 -0.728 -4.039", "H 3.614 -1.996 0.700", "H -2.778 -1.556 -1.839", "H 2.129 1.398 -3.781", "H 0.935 1.413 -2.795", "H 0.269 -1.027 1.735", "H 1.505 0.995 -0.251", "H 1.573 1.396 1.389", "H -3.660 -0.514 1.415", "H 2.549 0.153 0.772", "H 2.102 -1.926 0.315", "H -0.721 1.645 -0.445", "H 0.461 1.214 3.467", "H -2.884 -0.411 0.035"], "the products' complex": ["O -2.342 0.623 2.359", "Ti -1.807 0.756 0.556", "O -0.532 1.809 0.298", "O -0.770 -1.060 0.864", "N -3.405 2.259 0.300", "Ti 1.043 -1.234 -2.530", "O -0.599 -0.554 -3.011", "O 1.510 -2.585 -3.740", "O 2.340 0.157 -2.551", "O -2.411 -0.002 -1.096", "N 2.183 1.349 -0.031", "O 2.682 -1.220 1.160", "O 0.686 -1.204 3.185", "O 1.000 -1.800 -0.922", "H -2.023 1.262 3.014", "H 0.520 -1.957 3.774", "H -0.292 -1.124 1.726", "H -3.385 2.691 -0.628", "H -1.290 -0.356 -2.322", "H 1.829 -3.451 -3.448", "H 2.456 0.541 0.566", "H 2.441 0.681 -3.361", "H -3.110 -0.673 -1.078", "H 2.310 1.052 -1.027", "H 2.765 2.163 0.181", "H 1.170 1.573 0.128", "H 2.121 -1.523 0.403", "H 2.082 -1.257 1.932", "H -3.344 3.017 0.985", "H 0.620 -0.419 3.752", "H -4.333 1.839 0.409", "H -0.117 -1.350 0.152"]}, "run_times": ["search by a learned potential (OrbMol-v2) plus a model of solvation (32 atoms): 923 s on 32 vCPUs (AMD EPYC).", "convergence of saddles, with the descents to their ends, by B3LYP-D4 in C-PCM water, in PySCF, 2 runs (32 atoms): 624 to 924 s each on 16 vCPUs (AMD EPYC, Intel Xeon).", "relaxation of the lowest candidates by B3LYP-D4 in C-PCM water, in PySCF, 4 runs (32 atoms): 440 to 1,464 s each on 16 vCPUs (AMD EPYC, Intel Xeon).", "search by a learned potential (OrbMol-v2) plus a model of solvation, 9 runs (10 to 32 atoms): 38 to 1,194 s each on 16 vCPUs (AMD EPYC, Intel Xeon).", "vibrations by B3LYP-D4 in C-PCM water, in PySCF, 3 runs (32 atoms): 1,306 to 1,610 s each on 32 vCPUs (AMD EPYC, Intel Xeon).", "def2-TZVPD single points in PySCF, in four functionals in SMD water, and in ωB97M-V also in C-PCM and a vacuum, 5 runs (32 atoms): 1,077 to 1,572 s each on 8 vCPUs (AMD EPYC, Intel Xeon).", "relaxation of the lowest candidates by B3LYP-D4 in C-PCM water, in PySCF, 2 runs (16 atoms): 279 to 288 s each on 8 vCPUs (AMD EPYC).", "vibrations by B3LYP-D4 in C-PCM water, in PySCF, 2 runs (16 atoms): 328 to 346 s each on 16 vCPUs (AMD EPYC).", "def2-TZVPD single points in PySCF, in four functionals in SMD water, and in ωB97M-V also in C-PCM and a vacuum, 7 runs (3 to 16 atoms): 18 to 604 s each on 4 vCPUs (AMD EPYC).", "relaxation of the lowest candidates by B3LYP-D4 in C-PCM water, in PySCF, 8 runs (3 to 16 atoms): 17 to 163 s each on 4 vCPUs (AMD EPYC).", "vibrations by B3LYP-D4 in C-PCM water, in PySCF, 5 runs (3 to 16 atoms): 7 to 268 s each on 4 vCPUs (AMD EPYC, Intel Xeon).", "search by a learned potential (OrbMol-v2) plus a model of solvation, 3 runs (3 to 10 atoms): 10 to 238 s each on 4 vCPUs (AMD EPYC, Intel Xeon)."]}